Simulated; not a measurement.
{"formula": "BaMoO4", "space_group": "P2_1/m", "property": "point defect", "of": {"defect": "interstitial H"}, "method": {"name": "r²SCAN supercell at one k-point, searched from several starting structures in PBEsol, relaxed in VASP, given its energies by single points in our DFT code, corrected for its size, and set against HSE06's band edges", "program": "VASP 6.6.1 for the supercells' structures, with our DFT code for their energies, our DFT code for the band edges and the permittivity, and pydefect 0.10.1 for the correction", "known_error": "Hydrogen's levels were 0.07 eV from measured ones on average in eight semiconductors, though in wide gaps it came out deep where a shallow state is also seen; formation energies were 0.5 eV off for Schottky and Frenkel pairs, nearly all in halides, and a like calculation of neutral oxygen vacancies was 0.8 eV off. All those tests but the oxygen vacancies' had VASP's energies for the supercells, and not our DFT code's. The cells weren't relaxed again in our DFT code, which would usually change the energies only slightly. A capture's relaxation and emission peak are more sensitive to that."}, "notes": ["Charges from +1 to −3 were calculated, in a supercell of 48 atoms whose images lie 9.5 Å apart. There, at one mean-value k-point, away from Γ, VASP relaxed 18 defect structures with PBEsol, and then, with r²SCAN, the best at each charge that the defect held. A relaxation stops, often at its first step in the second functional, once it is predicted to gain under 4 meV more in the first or 8 meV in the second, and that gain is counted. One that runs out of steps may have up to 50 meV left. The size correction (after Kumagai and Oba) uses a static permittivity of 7.8 to 12.2 by axis.", "A charge more negative than −1 would be unusual for this defect, and isn't counted. Its last electrons may be trapped on the host's atoms beside it. Whether a charge more negative than −1 is stable isn't known, since that turns on an energy that this method can't give.", "Only its likeliest places were calculated, so a lower one may have been missed. Only the nearest neighbours are listed, so longer bonds may be left out. In such a compound of Mo, HSE06's gap may be too wide as well as too narrow, and the levels' depths err with it. The edges' error also passes into the formation energies of charged states, and of those with a shallow or localised carrier.", "The remaining notes are on the crystal's structure and ground state.", "In a wide-gap oxide of Ti, V, Nb, Ta, Mo or W, the gap in r²SCAN is typically 0 to 15% below the measured edge of absorption, by our tests."], "caution": "Some of these results are doubtful; see the notes after them.", "values": {"host_band_gap_eV": 5.6, "stable_charges": [1, -1], "further_charges_may_be_stable": true, "transition_levels": [{"charges": "+1/-1", "above_valence_band_eV": 4.0, "below_conduction_band_eV": 1.6}], "formation_energy_with_fermi_level_at_valence_band_top_eV": {"+1": -2.11, "0": 2.02, "-1": 5.88}, "formation_energy_with_fermi_level_in_mid_gap_eV": 0.69, "growth_for_these_energies": {"favours_the_defect": "most", "chemical_potentials_from_elements_at_0_K_eV": {"H": -0.71}, "in_equilibrium_with": ["H₂ gas at 1000 K and 1 bar"]}, "capture_of_a_carrier": {"charge_before": -1, "captures": "hole", "zero_phonon_line_eV": 3.86, "relaxation_energy_eV": 2.59, "mean_phonon_energy_meV": 29, "huang_rhys_factor": 90.7, "classical_barrier_to_nonradiative_capture_eV": 0.15, "emission_peak_if_radiative_eV": 1.27, "emission_width_at_300_K_eV": 0.9}}, "structure": {"cell": {"a": 4.746, "b": 5.871, "c": 7.492, "beta": 98.77}, "sites": [["Ba", "2e", 0.1579, 0.25, 0.3157], ["Mo", "2e", 0.4341, 0.25, 0.789], ["O", "2e", 0.3615, 0.25, 0.012], ["O", "2e", 0.8044, 0.25, 0.7893], ["O", "4f", 0.3055, 0.0088, 0.6559]], "relaxed_in": "r²SCAN", "starting_structure": "a calculated one from the Alexandria database"}, "ground_state": {"method": "r²SCAN", "program": "our DFT code", "energy_above_hull_meV_per_atom": 55, "magnetic_order": "none"}, "notes_on_the_results": {"notes": ["Aligned by the mean electrostatic potential, HSE06's valence-band top lies 0.72 eV below r²SCAN's, and its conduction-band bottom 0.38 eV above r²SCAN's, whose gap is 4.50 eV with the supercell's settings. Unless it is said below, a deep level stays put while those edges move, so its depth changes by that edge's shift.", "The formation energies and levels are from single points in our DFT code with r²SCAN, at the same k-point, on the structures that VASP relaxed: the perfect cell's and the defect's at charges of +1, 0, −1, −2 and −3. The elements' energies are our DFT code's too, as the chemical potentials are. The structures, the spins, the orbitals that decide which states count and the relaxation that follows a capture are VASP's. So are r²SCAN's own gap and band edges above, and the energy by which the perfect crystal traps a carrier, which therefore compares only roughly with the energies here.", "The level (+1/−1) takes more than one electron at once (negative U), and there the charge 0 lies 0.14 eV higher.", "At a charge of +1, it has 1 O at 1.02 Å. At a charge of −1, it has 1 Mo at 1.79 Å, and one O atom has moved 1.0 Å away from it. At a charge of −2, with one unpaired electron and 79% of the atoms' spin on two Mo, it has 1 Mo at 1.81 Å and 1 Ba at 2.69 Å, and one O atom has moved 1.4 Å away from it.", "At a charge of −1 the defect can capture a hole from the valence-band top, which frees 3.86 eV. The atoms then move, by 10.1 amu^½ Å in mass-weighted distance, and give 2.59 eV to phonons, so the emission peaks at 1.27 eV. Of that relaxation, 0.40 eV is the correction for the cell's size, mostly for the ions' polarisation beyond it. The motion and its forces are only those within the cell. By the forces that set off that motion, the phonons' mean energy is 29 meV, and so the Huang–Rhys factor is 91. That makes the band 0.64 eV wide at half its height in the cold, and 0.90 eV at 300 K. The two states' parabolas cross 0.15 eV up, which is the classical barrier to capture without light. Any error in HSE06's gap passes into these energies. This capture is at the level (0/−1), 3.86 eV above the valence-band top and 1.74 eV below the conduction-band bottom. That isn't among the levels above, since the state at a charge of 0 misses being stable by 0.14 eV where it comes nearest. In that state, with one unpaired electron and 80% of the atoms' spin on one Mo, it has 1 O at 0.99 Å. Stiff modes rule the phonons' mean energy, so the Huang–Rhys factor is a lower bound. The hole is taken from its band's edge, though by this method it first traps itself in this crystal, by 0.77 eV, which would lower the zero-phonon line by as much. In our tests in GaN, this method's emission peaks were 0.15 to 0.9 eV too low.", "These numbers aren't settled, and are only for information. Counted from the valence-band top, the runs put the level (−1/−2) at 5.12 eV.", "H₂ is taken as no richer than at 1000 K and 1 bar, and all else is at 0 K. Steam and hydrogen's other gaseous compounds are counted only as solids at 0 K, so in a crystal that hydrogen reduces easily the true formation energy is higher. With the Fermi level less than 2.11 eV above the valence-band top its energy is below zero, so it would form until it had pushed the Fermi level back.", "At one or more charges, the potentials at the distant atoms, on which the correction for the supercell's size is aligned, disagree among themselves. So that correction is unusually uncertain there, and the values that it's likeliest to spoil aren't given.", "The remaining notes are on the crystal's structure and ground state.", "The crystal lies 55 meV per atom above another structure of this formula, a measured one (COD 2300459) in space group I4_1/a."]}, "run_times": {"this_property": ["Our DFT code, r²SCAN single point (12 atoms, 40 k-points): 5 s on 4 vCPUs (AMD EPYC).", "Our DFT code, HSE06 single point with band energies (12 atoms, 30 k-points, bands at 9 k-points): 47 s on 16 vCPUs (AMD EPYC).", "Our DFT code, r²SCAN single point with band energies (12 atoms, 90 k-points, bands at 4 k-points): 6 s on 4 vCPUs (AMD EPYC).", "Our DFT code, r²SCAN DFPT Γ-point phonons, permittivity and Born charges with their ground state (12 atoms, 40 k-points, further k-points of its own for the field's response): 26 s on 16 vCPUs (Intel Xeon).", "pydefect, finite-size charge corrections, 21 runs: 1 to 3 s each on 4 vCPUs (AMD EPYC), summing to 43 s.", "Our DFT code, r²SCAN single point, 6 runs (1 k-point): from 12 s (49 atoms, charged cell) to 26 s (49 atoms, spin-polarised, charged cell) on 4 vCPUs (Intel Xeon), summing to 1.8 min.", "Its runs, timed or not, include those on the perfect crystal, and any on an element, but not those behind its hull of competing phases."]}}